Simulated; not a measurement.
{"formula": "Zr4Ni2N", "space_group": "Fd-3m", "property": "pair of antisites", "of": {"defect": "Ni and Zr on each other's sites", "charge": 0}, "method": {"name": "r²SCAN supercell, relaxed in a fixed cell", "program": "dft", "known_error": "It wasn't checked against measurement; in our tests larger cells changed it by up to 0.52 eV, and may change it by more where the two atoms aren't neighbours or leave their sites."}, "notes": ["Two nearby atoms of unlike elements, from among Ni and Zr, were exchanged in a supercell of 56 atoms that repeats every 8.6 Å, and all atoms were relaxed in the fixed cell.", "An element's sites are numbered in the order in which the structure lists them."], "values": {"energy_to_exchange_two_nearby_atoms_eV": 0.95}, "structure": {"origin_choice": 2, "cell": {"a": 12.185}, "sites": [["Zr", "16c", 0, 0, 0], ["Zr", "48f", 0.4415, 0.125, 0.125], ["Ni", "32e", 0.2163, 0.2163, 0.2163], ["N", "16d", 0.5, 0.5, 0.5]], "relaxed_in": "r²SCAN", "starting_structure": "a calculated one from the Materials Project"}, "ground_state": {"method": "r²SCAN", "program": "dft", "energy_above_hull_meV_per_atom": 37, "magnetic_order": "none"}, "notes_on_the_results": {"notes": ["The cheapest pair is Ni–Zr1 (2.70 Å), whose exchange takes 0.95 eV.", "The mean distance to the atoms that were nearest to each site goes from 2.73 to 3.04 Å with Zr on Ni's site (1 Ni and 5 Zr, which end at 2.61 to 3.19 Å) and from 2.70 to 2.61 Å with Ni on Zr1's site (1 Zr and 5 Ni, which end at 2.49 to 2.76 Å). Those atoms are each site's nearest before the swap, and needn't be so afterwards. The distances that shorten by 0.4 Å or more, to under 3.6 Å, are 3 Ni–Zr from 3.15 to 2.65 Å and 2 Ni–Ni from 3.15 to 2.70 Å. One Zr atom moves by 0.6 Å.", "A learned potential (PET-OMat) gave DFT its first guess, and found no other low minimum by pushing the atoms around this pair, leaving aside any in which it goes back. Further pairs were relaxed only with that potential, which puts Ni–Zr2 (2.75 Å) and Ni–Zr2 (3.16 Å) higher, though it can misrank them."]}, "run_times": {"this_property": ["The learned potential PET-OMat, relaxations of a supercell with an antisite pair (56 atoms, 3 defect positions): 33 s on 16 vCPUs (AMD EPYC).", "r²SCAN relaxation in a fixed cell, 2 runs (56 atoms, 25 k-points, 5 steps): 2.1 to 3.0 min each on 16 vCPUs (Intel Xeon).", "r²SCAN single point, 4 runs: from 34 s (28 atoms, 400 k-points) to 7.7 min (56 atoms, 200 k-points) on 16 vCPUs (Intel Xeon), summing to 19 min.", "r²SCAN single point (28 atoms, 50 k-points): 35 s on 4 vCPUs (Intel Xeon).", "Together these used 6.6 vCPU-hours.", "Its runs, timed or not, include those on the perfect crystal."]}}